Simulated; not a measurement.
{"formula": "ZnSnSbAs", "space_group": "Cc", "property": "second-order optical susceptibility", "method": {"name": "r²SCAN perturbation theory to third order, for the electrons at low frequency with the ions held, on the structure from r²SCAN+rVV10", "program": "The DFT code, with our own scripts for the figures over directions", "known_error": "The error of these figures isn't known, since our tests against measurement counted no such run."}, "notes": ["The response has local fields but no excitons, and keeps r²SCAN's own gap, which is about 0.2 eV on its k-mesh, though a mesh can miss the band edges.", "If spin–orbit coupling, which this response leaves out, makes the real gap narrower than r²SCAN's is without it, the electrons' response is probably larger, and if it closes or inverts the gap these values don't hold.", "The remaining notes are on the crystal's structure and ground state.", "The ground state's two gaps alone don't show whether spin–orbit coupling has inverted the bands.", "With spin–orbit coupling a gap in r²SCAN+rVV10 is usually too narrow, unless the bands are inverted, so it needn't be nearer the real one than the gap without."], "caution": "Some of these results are doubtful; see the notes after them.", "structure": {"cell": {"a": 8.575, "b": 8.574, "c": 7.418, "beta": 125.18}, "sites": [["Zn", "4a", 0, 0.1393, 0], ["Sn", "4a", 0.025, 0.3851, 0.5], ["Sb", "4a", 0.1249, 0.1114, 0.7507], ["As", "4a", 0.1498, 0.3632, 0.2494]], "relaxed_in": "r²SCAN+rVV10", "starting_structure": "a calculated one from the Open Quantum Materials Database"}, "values": {"powder_d_pm_per_V": null, "largest_d_with_pump_and_harmonic_polarised_alike_pm_per_V": null}, "ground_state": {"method": "r²SCAN+rVV10", "program": "dft", "energy_above_hull_meV_per_atom": 12, "magnetic_order": "none"}, "notes_on_the_results": {"notes": ["This run failed a check, so its figures are only in these notes, as calculated, and aren't given as values. In r²SCAN+rVV10 the gap is only 0.18 eV, under our limit of 0.3 eV, below which a response of third order may be far off. In r²SCAN+rVV10 the least direct gap is only 0.18 eV, under our limit of 0.7 eV, below which a response of third order depends strongly on the gap, and may not be converged.", "d = χ⁽²⁾/2 in pm/V, with x along a, y along b and z normal to both: d₃₂ = +680, d₃₁ = −626, d₁₁ = +353, d₁₃ = +256, d₁₂ = −195, d₃₃ = +31.9, and symmetry gives the rest.", "Kurtz and Perry's root mean square over orientations, as for a powder, is 607 pm/V. With the pump and its harmonic polarised alike, d reaches 1119 pm/V, at θ = 55° from z and φ = 180° from x.", "The electrons' refractive index at low frequency is 3.806 for light polarised at θ = 47° from z and φ = 0° from x; 3.993 along b; 4.268 at θ = 43° from z and φ = 180° from x (x lies along a, and z is normal to a and b). Miller's ratio, the powder's d over the cube of the mean susceptibility of 15.2, is 0.172 pm/V. The run bounds its own numerical error at 4.21 pm/V in an entry of d.", "The remaining notes are on the crystal's structure and ground state.", "In r²SCAN+rVV10, a gap as narrow as this crystal's is often half the real one, or less."]}, "run_times": {"this_property": ["r²SCAN DFPT Raman tensors and χ⁽²⁾ with their ground state (8 atoms, 48 k-points, 384-point k-mesh for the density and further k-points of its own for the field's response): 41 min on 16 vCPUs (AMD EPYC)."]}}